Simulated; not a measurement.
{"formula": "Cs2HgCl4", "space_group": "Pnma", "property": "formation and cohesive energy", "units": {"formation energy": "eV per atom", "cohesive energy": "eV per atom"}, "notes": ["These energies are for 0 K, without zero-point motion, and without spin–orbit coupling unless their method names it.", "The starting structure is a calculated one from the Materials Project, with 28 atoms in the primitive cell.", "A method without structure_from relaxed the crystal itself. Its time sums all of its runs on this crystal, with any search of magnetic orders. A method with structure_from starts from that ground state, whose runs its time leaves out, and so does one with relaxed_again_from, which then relaxes the crystal by its own method. Runs on elements and free atoms, which many crystals share, are mostly left out too. Machines differ, so like runs' times can differ severalfold. K-points are counted before symmetry."], "calculated": {"the local density approximation": [{"method": "LDA", "program": "our DFT code", "notes": ["Its PAW files were made for PBE, and in tests two programs' LDA formation energies typically differed by 0.01 eV per atom, and by 0.02 in oxides."], "values": {"formation energy": -1.607}, "vCPU_hours": 0.27, "longest_run": "Our DFT code, LDA single point (28 atoms, 12 k-points, spin-polarised): 78 s on 4 vCPUs (Intel Xeon)"}], "GGAs": [{"method": "BLYP", "program": "our DFT code", "values": {"formation energy": -1.451}, "vCPU_hours": 0.37, "longest_run": "Our DFT code, BLYP single point (28 atoms, 12 k-points, spin-polarised): 50 s on 4 vCPUs (Intel Xeon)"}, {"method": "PBE", "program": "our DFT code", "values": {"formation energy": -1.476}, "vCPU_hours": 0.31, "longest_run": "Our DFT code, PBE single point (28 atoms, 12 k-points, spin-polarised): 48 s on 4 vCPUs (Intel Xeon)"}, {"method": "PBEsol", "program": "our DFT code", "values": {"formation energy": -1.491}, "vCPU_hours": 0.29, "longest_run": "Our DFT code, PBEsol single point (28 atoms, 12 k-points, spin-polarised): 80 s on 4 vCPUs (Intel Xeon)"}, {"method": "revPBE", "program": "our DFT code", "values": {"formation energy": -1.403}, "vCPU_hours": 0.48, "longest_run": "Our DFT code, revPBE single point (28 atoms, 12 k-points, spin-polarised): 82 s on 4 vCPUs (Intel Xeon)"}, {"method": "RPBE", "program": "our DFT code", "values": {"formation energy": -1.409}, "vCPU_hours": 0.46, "longest_run": "Our DFT code, RPBE single point (28 atoms, 12 k-points, spin-polarised): 53 s on 4 vCPUs (Intel Xeon)", "notes_on_the_results": {"notes": ["Its formation energy is from bcc Cs (space group Im-3m), fcc Hg (space group Fm-3m, not its usual form) and Cl₂ molecules."]}}], "GGAs with dispersion forces": [{"method": "BEEF-vdW", "program": "VASP 6.6.1", "values": {"formation energy": -1.566}, "notes_on_the_results": {"notes": ["Its formation energy is from bcc Cs (space group Im-3m), fcc Hg (space group Fm-3m, not its usual form; BEEF-vdW hardly binds mercury, so this is a much expanded insulator, and not the metal) and Cl₂ molecules."]}}, {"method": "optB86b-vdW", "program": "VASP 6.6.1", "values": {"formation energy": -1.619}}, {"method": "optB88-vdW", "program": "VASP 6.6.1", "values": {"formation energy": -1.647}}, {"method": "PBE+D3", "program": "our DFT code", "values": {"formation energy": -1.567}, "vCPU_hours": 0.33, "longest_run": "Our DFT code, PBE+D3 single point (28 atoms, 12 k-points, spin-polarised): 80 s on 4 vCPUs (Intel Xeon)"}, {"method": "rev-vdW-DF2", "program": "VASP 6.6.1", "values": {"formation energy": -1.579}}, {"method": "revPBE+D3", "program": "our DFT code", "values": {"formation energy": -1.57}, "vCPU_hours": 0.29, "longest_run": "Our DFT code, revPBE+D3 single point (28 atoms, 12 k-points, spin-polarised): 54 s on 4 vCPUs (Intel Xeon)"}, {"method": "rVV10", "program": "VASP 6.6.1", "values": {"formation energy": -1.596}}, {"method": "vdW-DF-cx", "program": "VASP 6.6.1", "values": {"formation energy": -1.584}}, {"method": "vdW-DF2", "program": "VASP 6.6.1", "values": {"formation energy": -1.613}, "notes_on_the_results": {"notes": ["Its formation energy is from bcc Cs (space group Im-3m), fcc Hg (space group Fm-3m, not its usual form) and Cl₂ molecules."]}}, {"method": "vdW-DF3-opt2", "program": "VASP 6.6.1", "values": {"formation energy": -1.598}}], "meta-GGAs": [{"method": "LAK", "program": "VASP 6.6.1", "values": {"formation energy": -1.704}, "notes_on_the_results": {"notes": ["Its formation energy is from bcc Cs (space group Im-3m), fcc Hg (space group Fm-3m, not its usual form) and Cl₂ molecules."]}}, {"method": "MS2", "program": "VASP 6.6.1", "values": {"formation energy": -1.54}}, {"method": "revTPSS", "program": "VASP 6.6.1", "notes": ["In our tests this functional took one or more elements, which it isn't run on, to energies that seem too low by over 0.1 eV per atom. A compound could do the same."], "values": {"formation energy": -1.481}}, {"method": "r²SCAN", "program": "our DFT code", "values": {"formation energy": -1.674, "cohesive energy": 2.68}, "vCPU_hours": 0.55, "longest_run": "Our DFT code, r²SCAN single point (28 atoms, 12 k-points, spin-polarised): 66 s on 4 vCPUs (Intel Xeon)"}, {"method": "r²SCAN", "program": "VASP 6.6.1", "values": {"formation energy": -1.668, "cohesive energy": 2.66}}, {"method": "r²SCAN+D3", "program": "our DFT code", "values": {"formation energy": -1.723}, "vCPU_hours": 0.49, "longest_run": "Our DFT code, r²SCAN+D3 single point (28 atoms, 12 k-points, spin-polarised): 1.8 min on 4 vCPUs (Intel Xeon)"}, {"method": "r²SCAN+D4", "program": "our DFT code", "values": {"formation energy": -1.706}, "vCPU_hours": 0.47, "longest_run": "Our DFT code, r²SCAN+D4 single point (28 atoms, 12 k-points, spin-polarised): 1.7 min on 4 vCPUs (Intel Xeon)"}, {"method": "r²SCAN+rVV10", "program": "our DFT code", "values": {"formation energy": -1.728, "cohesive energy": 2.81}, "vCPU_hours": 0.55, "longest_run": "Our DFT code, r²SCAN+rVV10 relaxation (28 atoms, 12 k-points, 6 steps): 36 s on 16 vCPUs (Intel Xeon)"}, {"method": "SCAN", "program": "VASP 6.6.1", "values": {"formation energy": -1.662}}, {"method": "r²SCAN+rVV10, corrected for spin–orbit coupling", "program": "our DFT code", "structure_from": "r²SCAN+rVV10", "spin_orbit_shift_from": {"formation energy": "r²SCAN+rVV10+SOC in our DFT code"}, "values": {"formation energy": -1.729}, "vCPU_hours": 0.12, "longest_run": "Our DFT code, r²SCAN+rVV10+SOC single point with band energies (28 atoms, 8 k-points, bands at 11 k-points): 26 s on 16 vCPUs (Intel Xeon)"}, {"method": "r²SCAN, corrected for spin–orbit coupling", "program": "our DFT code", "structure_from": "r²SCAN", "spin_orbit_shift_from": {"formation energy": "r²SCAN+SOC in our DFT code"}, "values": {"formation energy": -1.675}, "vCPU_hours": 0.17, "longest_run": "Our DFT code, r²SCAN+SOC single point with band energies (28 atoms, 8 k-points, bands at 11 k-points): 39 s on 16 vCPUs (AMD EPYC)"}], "hybrid functionals": [{"method": "B3LYP", "program": "our DFT code", "values": {"formation energy": -1.566}, "vCPU_hours": 1.3, "longest_run": "Our DFT code, B3LYP relaxation (28 atoms, 4 k-points, 6 steps): 2.4 min on 16 vCPUs (Intel Xeon)"}, {"method": "HSE06", "program": "our DFT code", "values": {"formation energy": -1.564}, "vCPU_hours": 0.87, "longest_run": "Our DFT code, HSE06 relaxation (28 atoms, 4 k-points, 5 steps): 70 s on 16 vCPUs (Intel Xeon)"}, {"method": "HSE06+D3", "program": "our DFT code", "values": {"formation energy": -1.683}, "vCPU_hours": 1.1, "longest_run": "Our DFT code, HSE06+D3 relaxation (28 atoms, 4 k-points, 4 steps): 46 s on 16 vCPUs (AMD EPYC)"}, {"method": "HSEsol", "program": "our DFT code", "values": {"formation energy": -1.578}, "vCPU_hours": 6.9, "longest_run": "Our DFT code, HSEsol relaxation (28 atoms, 4 k-points, 7 steps): 22 min on 16 vCPUs (Intel Xeon)"}, {"method": "PBE0", "program": "our DFT code", "values": {"formation energy": -1.577}, "vCPU_hours": 0.93, "longest_run": "Our DFT code, PBE0 relaxation (28 atoms, 4 k-points, 5 steps): 90 s on 16 vCPUs (Intel Xeon)"}, {"method": "r²SCAN0", "program": "our DFT code", "values": {"formation energy": -1.709}, "vCPU_hours": 0.96, "longest_run": "Our DFT code, r²SCAN single point (28 atoms, 12 k-points, spin-polarised): 66 s on 4 vCPUs (Intel Xeon)"}, {"method": "r²SCANh", "program": "our DFT code", "values": {"formation energy": -1.688}, "vCPU_hours": 0.87, "longest_run": "Our DFT code, r²SCAN single point (28 atoms, 12 k-points, spin-polarised): 66 s on 4 vCPUs (Intel Xeon)"}, {"method": "HSE06, corrected for spin–orbit coupling", "program": "our DFT code", "structure_from": "HSE06", "spin_orbit_shift_from": {"formation energy": "r²SCAN+SOC in our DFT code"}, "values": {"formation energy": -1.565}, "vCPU_hours": 0.88, "longest_run": "Our DFT code, HSE06+SOC single point (28 atoms, 4 k-points): 70 s on 32 vCPUs (AMD EPYC)"}]}, "without_a_value": [{"methods": ["AM05 in VASP"], "why": "It ran, and gave no value of this that we count. Its report says: Elemental Cl couldn't be calculated in AM05, so there is no formation energy."}, {"methods": ["OFR2 in VASP"], "why": "Our set-up doesn't run it."}]}